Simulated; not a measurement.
{"formula": "La4NiPd3", "space_group": "Pmm2", "property": "optical response and colour of a metal", "method": {"name": "r²SCAN", "program": "dft", "known_error": "In our tests on 21 metals, its reflectance near 633 nm missed the measured one by 4 percentage points in the median, but by 19 to 28 in copper, TiN and AuAl₂, and in an earlier test by 38 in VN."}, "notes": ["The spectrum is that of independent particles, without local fields or spin–orbit coupling. The free electrons' damping isn't calculated, but taken as 0.1 eV. The transitions between bands are smeared by 0.1 eV, and their lifetimes, which would smooth peaks and dips, are left out.", "A reflectance is a flat surface's at normal incidence, and the colour is that of its mirror reflection in daylight. They and ε are means over polarisations. The film is free-standing and has that mean ε, and the sunlight is AM1.5G. The sphere is far smaller than the wavelength, and a value for a range is a mean over photon energy.", "r²SCAN misplaces the f levels of La, so the transitions from or to them are unreliable.", "The lowest plasmon is taken as the first energy at which ε₁ rises through zero with an ε₂ under 2, or under 5 if that zero is sharp. The strongest peak of energy loss can lie far higher. Over 8 eV ε₁ often grazes zero, so the plasmon can be many eV wide, and another zero could have counted. Its energy hasn't been tested against measurement."], "structure": {"cell": {"a": 3.944, "b": 4.613, "c": 10.956}, "sites": [["La", "1a", 0, 0, 0], ["La", "1b", 0, 0.5, 0.2784], ["La", "1c", 0.5, 0, 0.518], ["La", "1d", 0.5, 0.5, 0.7795], ["Ni", "1a", 0, 0, 0.7301], ["Pd", "1b", 0, 0.5, 0.5634], ["Pd", "1c", 0.5, 0, 0.2311], ["Pd", "1d", 0.5, 0.5, 0.0567]], "relaxed_in": "r²SCAN", "starting_structure": "a calculated one from the Alexandria database"}, "values": {"unscreened_plasma_energy_of_free_electrons_eV": 4.45, "least_unscreened_plasma_energy_over_polarisations_eV": 3.72, "polarisation_of_plasmon_and_onset": "along b", "lowest_plasmon_eV": 10.85, "interband_onset_eV": null, "reflectance_percent": {"450 nm": 44, "550 nm": 50, "633 nm": 53, "650 nm": 54}, "permittivity_at_633_nm": {"ε1": -1.8, "ε2": 17}, "interband_ε2": {"0.5 eV": 35, "0.75 eV": 24, "1 eV": 17, "1.25 eV": 16, "1.5 eV": 20, "2 eV": 16, "3 eV": 12, "5 eV": 7.3}, "plasmonic_quality_−ε1/ε2_at_633_nm": 0.1, "colour_CIELAB": {"L*": 76, "a*": 0, "b*": 6, "C*": 6}, "sunlight_absorbed_by_an_opaque_piece_percent": 44, "daylight_through_a_10_nm_film_percent": 29, "width_of_hyperbolic_range_eV": 0.0, "absorption_of_a_small_sphere_in_water_um2_per_um3": {"400 to 700 nm": 18, "700 to 1350 nm": 6.9}, "mean_interband_ε2_from_800_to_2500_nm": 21}, "ground_state": {"method": "r²SCAN", "program": "dft", "energy_above_hull_meV_per_atom": 10, "magnetic_order": "none"}, "notes_on_the_results": {"notes": ["The free electrons' plasma energy is 4.45 eV (4.4 along a, 5.1 along b and 3.7 along c). The plasmon is given for light polarised along b, where the crystal conducts best. That polarisation's ε₁ first rises through zero at 2.20 eV, but with an ε₂ of 13 that is too damped to count as a plasmon. The lowest zero that is sharp, or has little loss, is the plasmon at 10.85 eV.", "Up to 8 eV, the mean ε₂ of the transitions between bands has a local peak of 21 at 1.6 eV. For light polarised along b, the ε₂ of the transitions between bands is already over 1 at 0.3 eV, the lowest energy that is looked at, so no onset is given. A clear window, in which it stays under 1 just above the plasmon, is looked for only where the plasmon lies under 5 eV.", "At 633 nm, depending on the polarisation, it reflects 55% along a, 50% along b and 55% along c, a contrast of 5 points.", "The absorption of a small sphere of it in water has no strong, clear peak between 0.5 and 5 eV, but rises to 72 μm² per μm³ by 5 eV. The sphere's plasmon needs ε₁ near −3.5 and a small ε₂.", "From 1.14 eV to 1.87 eV, ε₁ is negative for one polarisation and positive for another, and that is the widest of several such stretches. But to count as hyperbolic it has to be larger in size than ε₂ in both, and no such range is 0.05 eV wide. Within that stretch it comes nearest at 1.25 eV, where ε is 2.1 + 21i along a, −6.2 + 15i along b and 6.3 + 15i along c."]}, "run_times": {"this_property": ["r²SCAN single point with independent-particle optics (8 atoms, 294 k-points, 147-point k-mesh for the optics, 185 bands, k·p interpolation between the k-points): 2.7 min on 4 vCPUs (AMD EPYC)."]}}